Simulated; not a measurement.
{"formula": "CaLaPt2Zn4", "space_group": "Amm2", "property": "orbital make-up of the electronic states", "method": {"name": "r²SCAN, with Löwdin's projections of the states", "program": "our DFT code", "known_error": "In our tests on 61 crystals, our DFT code and VASP agreed within 0.05 eV on a centre and 1 point on a share nine times in ten, but another choice of orbitals often changes a share by 10 to 60% of itself, and typically moves a centre by 0.1 eV, or by 0.3 for an early metal's d and 0.7 for a metal's p."}, "notes": ["Our DFT code projects the states on free atoms' orbitals, made orthogonal by Löwdin's method, and our own script averages over energy, so counts and shares are approximate.", "A shell's centre is the mean energy of the middle 80% of its filled states, over all its element's atoms, and its marks are the means around their 10% and 90% points. Its count includes its share of the bonds, so a formally empty shell has one too.", "In our tests against measurement (in arXiv:1505.05245 and arXiv:2007.11150), r²SCAN put the d states of Zn and Cd 1.6 to 3.2 eV too high.", "Energies are from the Fermi level, and states are counted down to −12 eV, or −17 for La 5d and Zn 3d. A shell may have gaps between its marks, so its centre is a mean and needn't be a level. Weight in a distant band can pull a mark far out, and the centre too.", "Densities of states are of both spins, and are converged to about 5%, except beside narrow peaks and in dips. Those at the Fermi level are averaged over about 0.1 eV, so beside a steep edge they take in its tail.", "The empty d shell of Ca is projected on for the shares, and not for the counts.", "The d shells of Ca and La are wide enough to take in part of the neighbours' states, so their weight in the filled states and at the Fermi level can be too high.", "The f shell of La is empty in the free atom, so its count is mixed in from other states, and its weight in the filled states and at the Fermi level depends much on the projection.", "These states are calculated without spin–orbit coupling, which would split Pt 5d."], "caution": "Some of these results are doubtful; see the notes after them.", "values": {"filled_shells": {"La 5d": {"electrons_per_atom": 2.7, "centre_eV": -2.66, "lower_mark_eV": -6.0, "upper_mark_eV": -0.3}, "La 4f": {"electrons_per_atom": 0.2, "centre_eV": -2.01, "lower_mark_eV": -4.8, "upper_mark_eV": -0.2}, "Pt 5d": {"electrons_per_atom": 9.3, "centre_eV": -3.44, "lower_mark_eV": -5.1, "upper_mark_eV": -2.2}, "Zn 3d": {"electrons_per_atom": 10.0, "centre_eV": -7.29, "lower_mark_eV": -7.6, "upper_mark_eV": -6.9}}, "states_at_the_fermi_level_per_eV_per_atom": 0.48, "mean_states_per_eV_per_atom_in_ranges_from_the_fermi_level": {"−1.5 to 0 eV": 0.4, "−0.3 to 0 eV": 0.47, "0 to 0.3 eV": 0.46, "0 to 1.5 eV": 0.48}, "shares_at_the_fermi_level_percent": {"La 5d": 26, "Ca 3d": 11, "Pt 5d": 9, "La 4f": 4, "Zn 3d": 1, "the rest": 50}, "states_at_the_fermi_level_per_eV_per_atom_of_its_element": {"Ca 3d": 0.43, "La 5d": 0.98, "La 4f": 0.14, "Pt 5d": 0.17, "Zn 3d": 0.009}}, "structure": {"cell": {"a": 7.393, "b": 4.213, "c": 10.034}, "sites": [["Ca", "2a", 0, 0, 0], ["La", "2b", 0.5, 0, 0.1394], ["Pt", "2a", 0, 0, 0.2847], ["Pt", "2b", 0.5, 0, 0.8549], ["Zn", "4c", 0.1868, 0, 0.717], ["Zn", "4c", 0.2993, 0, 0.4238]], "relaxed_in": "r²SCAN", "starting_structure": "a calculated one from the Open Quantum Materials Database"}, "ground_state": {"method": "r²SCAN", "program": "our DFT code", "energy_above_hull_meV_per_atom": 34, "magnetic_order": "none"}, "notes_on_the_results": {"notes": ["Within 1.5 eV of the Fermi level the density of states, per eV and atom and averaged over about 0.1 eV, is highest (0.61) at +1.25 eV. Within 1.5 eV of the Fermi level it is lowest (0.33) at the lower end of that range.", "The rest of the states lies in shells that aren't named, such as most elements' outer s, or in no orbital, as between the atoms. At the Fermi level it is so large that the named shells are a poor description. Most metals' empty p shells aren't projected on, so their neighbours' counts and shares take in part of that weight."]}, "run_times": {"this_property": ["Our DFT code, r²SCAN single point with density of states, 2 runs (8 atoms, 405 k-points, 2,601-point k-mesh for the density of states): 47 to 48 s each on 16 vCPUs (AMD EPYC).", "Of these, the runs added for the analysis of the shells (methods run: r²SCAN) used 13 vCPU-minutes.", "Of these, the runs added for the analysis of the Fermi level (methods run: r²SCAN) used 13 vCPU-minutes.", "A calculation may also rest on runs that weren't added for it."]}}